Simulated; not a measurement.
{"formula": "Pd7AuAs2", "space_group": "I4/mmm", "property": "Mössbauer parameters", "of": {"nucleus": "197Au"}, "method": {"name": "r²SCAN", "program": "dft", "known_error": "Those of linear gold(I) were 11 to 38% too small, and those of square-planar gold(III) up to 1.9 mm/s off, most of all where the measured one is near zero."}, "notes": ["Spin–orbit coupling is left out, which can move the gradients at and beside Au. In our tests it moved some heavy elements' by next to nothing, and Bi's in Bi₂Se₃ by over half."], "structure": {"cell": {"a": 4.024, "c": 20.051}, "sites": [["Pd", "2a", 0, 0, 0], ["Pd", "4d", 0, 0.5, 0.25], ["Pd", "8g", 0, 0.5, 0.1004], ["Au", "2b", 0, 0, 0.5], ["As", "4e", 0, 0, 0.1711]], "relaxed_in": "r²SCAN", "starting_structure": "a calculated one from the Alexandria database"}, "values": {"sites": {"Au": {"isomer_shift_mm_per_s": null, "quadrupole_splitting_mm_per_s": 0.21, "Vzz_1e21_V_per_m2": 1.95, "asymmetry": 0, "Vzz_axis": "along c"}}}, "ground_state": {"method": "r²SCAN", "program": "dft", "energy_above_hull_meV_per_atom": 30, "magnetic_order": "none"}, "notes_on_the_results": {"notes": ["The parameters are for atoms at rest. Velocities are for the γ ray of 77.3 keV. The splitting has the sign of eQVzz, for the ground level's tabulated quadrupole moment Q of +547 mb (Stone, IAEA, INDC(NDS)-0833, 2021).", "At Au the isomer shift comes out as +0.75 mm/s.", "At Au, a coarser mesh of k-points changes the quadrupole splitting by 0.02 mm/s.", "By Löwdin's projections in the DFT code, Au's d orbitals hold 9.74 electrons, and dxy + dx²−y² − (dxz + dyz)/2 − dz² is +0.01, with z along the axis of Vzz. These counts move charge from anions to cations, so they compare only between sites with like neighbours, and to about 0.03 electron. A positive imbalance makes Vzz more positive, but uneven p orbitals, which aren't counted, often outweigh it.", "The isomer shift is against a source in Pt, from the density at the nucleus by a straight line that is fitted to the measured shifts of 12 sites. It misses those by nearly a fifth of their range, so the shift isn't given as a value."]}, "run_times": {"this_property": ["r²SCAN single point with electric field gradients (10 atoms, 2,700 k-points): 2.2 min on 4 vCPUs (Intel Xeon).", "r²SCAN single point with electric field gradients on a coarser k-mesh as a check (10 atoms, 1,152 k-points): 84 s on 4 vCPUs (Intel Xeon).", "r²SCAN single point (10 atoms, 576 k-points): 28 s on 4 vCPUs (AMD EPYC).", "Together these used 16 vCPU-minutes."]}}